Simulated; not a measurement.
{"formula": "SrMgZnF6", "space_group": "P-31c", "property": "point defect", "of": {"defect": "Mg vacancy"}, "method": {"name": "r²SCAN supercell at one k-point, searched from several starting structures in PBEsol, corrected for its size, and set against HSE06's band edges", "program": "VASP 6.6.1, with our DFT code for the band edges and the permittivity, and pydefect 0.10.1 for the correction"}, "notes": ["Charges from +2 to −2 were calculated, in a supercell of 72 atoms whose images lie 10.4 Å apart. There, at one mean-value k-point, away from Γ, VASP relaxed 22 defect structures with PBEsol, and then, with r²SCAN, the best at each charge that the defect held. A relaxation stops, often at its first step in the second functional, once it is predicted to gain under 4 meV more in the first or 8 meV in the second, and that gain is counted. One that runs out of steps may have up to 50 meV left. The size correction (after Kumagai and Oba) uses a static permittivity of 6.3 to 7.4 by axis.", "The remaining notes are on the crystal's structure and ground state.", "The gap of a halide in r²SCAN is typically 25 to 35% too narrow, by our tests."], "caution": "Some of these results are doubtful; see the notes after them.", "structure": {"cell": {"a": 5.268, "c": 10.397}, "sites": [["Sr", "2b", 0, 0, 0], ["Mg", "2c", "1/3", "2/3", 0.25], ["Zn", "2d", "2/3", "1/3", 0.25], ["F", "12i", 0.0065, 0.3696, 0.1439]], "relaxed_in": "r²SCAN", "starting_structure": "a calculated one from the Alexandria database"}, "values": {"stable_charges": null, "transition_levels": null, "formation_energy_with_fermi_level_at_valence_band_top_eV": null, "formation_energy_with_fermi_level_in_mid_gap_eV": null}, "ground_state": {"method": "r²SCAN", "program": "our DFT code", "energy_above_hull_meV_per_atom": 17, "magnetic_order": "none"}, "notes_on_the_results": {"notes": ["The band edges are HSE06's, by our DFT code, 7.9 eV apart. Aligned by the mean electrostatic potential, HSE06's valence-band top lies 1.34 eV below r²SCAN's, and its conduction-band bottom 0.42 eV above r²SCAN's, whose gap is 6.10 eV with the supercell's settings. Unless it is said below, a deep level stays put while those edges move, so its depth changes by that edge's shift.", "The defect's levels aren't settled, since at a charge of +1, 0 and −1 a run didn't finish or didn't settle.", "The study goes on without counting those runs of the defect, so none of the numbers below is settled. That leaves no calculated state at a charge of +1, though one there may be stable. It may lie far lower, so any formation energy below may be far too high, and any charge beyond those that were calculated is a guess. As the Fermi level rises through the gap, the defect's charge goes from 0 to −1, then −2. (0/−1) isn't settled: at a charge of 0, a state that holds its hole may be missing. (−1/−2) lies 3.57 eV above the valence-band top and 4.29 eV below the conduction-band bottom: its hole traps itself on a single Zn (one with 6 F neighbours). That comes from the closed shell's own orbital, counted from the band edge, which avoids the self-interaction that spreads such a carrier. This level moves with that edge, so HSE06's shift is no part of its depth. It isn't known whether the defect can turn positive.", "At a charge of −2, its 6 nearest F (at first 1.98 Å away) move about 0.35 Å outwards. At a charge of −1 the defect has the trapped hole. 59% of its orbital is on one Zn, with 39% in all on four F nearby. The Zn's 6 bonds to F, of 1.92 to 2.11 Å, shorten by between 0.04 and 0.22 Å.", "Formation energy, not settled: −0.13 eV with the Fermi level in mid-gap (3.91 eV or less at the valence-band top and −7.99 eV at the conduction-band bottom), under the conditions of growth that favour the defect most, with a chemical potential, counted from the element at 0 K, of −9.33 eV for Mg, in equilibrium with F₂ gas at 1000 K and 1 bar and solid MgF₂ from the Materials Project. Under the conditions that favour it least, it costs 5.59 eV more. Where the energy is below zero, the defect would form until it had moved the Fermi level. These energies put the crystal 17 meV per atom above its competing phases of other formulas, which is within the functional's error, so it is taken as level with them, which narrows the chemical potentials' range or fixes them.", "At a charge of −1 the defect can capture an electron from the conduction-band bottom, which frees 4.29 eV. Its luminescence isn't settled, since its levels aren't, so these numbers are only for information. The atoms then move, by 3.1 amu^½ Å in mass-weighted distance, and give 1.67 eV to phonons, so the emission peaks at 2.62 eV. Of that relaxation, 0.54 eV is the correction for the cell's size, mostly for the ions' polarisation beyond it. The motion and its forces are only those within the cell. By the forces that set off that motion, the phonons' mean energy is 65 meV, and so the Huang–Rhys factor is 26. That makes the band 0.77 eV wide at half its height in the cold, and 0.84 eV at 300 K. The two states' parabolas cross 1.0 eV up, which is the classical barrier to capture without light. Any error in HSE06's gap passes into these energies.", "At a charge of +2, +1 and 0 at least one starting structure didn't settle, or rearranged the whole cell, and is left out. At a charge of 0 or above, the vacancy's holes can bond the anions around it in many ways. So further starting structures brought those anions together, or moved one towards the empty site. The most promising new structures, if any, were also relaxed in r²SCAN, and count where it finds them clearly lower. A still lower one isn't ruled out.", "These further numbers aren't settled. A state at a charge of 0 isn't counted, since this method can't put a further, loosely held hole on the same footing as the trapped first one. If it is counted, then by r²SCAN's own states, at +2, 0 and −2, without the trapped one, (0/−2) lies 2.20 eV above the valence-band top."], "on_the_method": {"known_error": "This sort of defect wasn't checked systematically, but donors' levels deeper than 0.1 eV were 0.4 eV from measured ones on average, and anion vacancies' 0.6 eV; formation energies were 0.5 eV off for Schottky and Frenkel pairs, nearly all in halides, and a like calculation of neutral oxygen vacancies was 0.8 eV off."}}, "run_times": {"this_property": ["Our DFT code, r²SCAN single point (18 atoms, 48 k-points): 7 s on 4 vCPUs (Intel Xeon).", "Our DFT code, HSE06 single point with band energies (18 atoms, 32 k-points, bands at 1 k-point): 26 s on 16 vCPUs (AMD EPYC).", "Our DFT code, r²SCAN single point with band energies (18 atoms, 75 k-points, bands at 4 k-points): 9 s on 4 vCPUs (Intel Xeon).", "Our DFT code, r²SCAN DFPT Γ-point phonons, permittivity and Born charges with their ground state (18 atoms, 48 k-points, further k-points of its own for the field's response): 34 s on 16 vCPUs (AMD EPYC).", "pydefect, finite-size charge corrections, 14 runs: 2 to 5 s each on 4 vCPUs, summing to 47 s.", "Its runs, timed or not, include those on the perfect crystal, and any on an element, but not those behind its hull of competing phases."]}}